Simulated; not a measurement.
{"formula": "Sc6AuIn3", "space_group": "P2_1/m", "property": "magnetic ground state among collinear orders", "method": {"name": "r²SCAN", "program": "dft", "known_error": "On metals with no moment on V to Ni or in an f shell in our tests, it told rightly whether a magnet has a net moment or is an antiferromagnet in 4 of 7, gave moments to 7 of 18 that have no magnetic order, and made weak magnets' moments several times too large. Its competing phases and elements may have used any of our builds. Put on one zero, their energies agreed within 0.13 meV per atom in nine of ten, but about one magnetic run in fifty ended in another state."}, "notes": ["The moments are spins alone, and a site's is that within a sphere whose radius is about 0.4 of its atom's shortest bond.", "A label such as Sc1 counts that element's sites, in the structure's order.", "The values with spin–orbit coupling rest on a further run, with no atom moved and the spins started along c. All the others leave it out.", "r²SCAN can give a metal moments that are too large, or that the real one lacks, and can choose the wrong order."], "caution": "Some of these results are doubtful; see the notes after them.", "values": {"magnetic_order": "antiferromagnetic", "kind_of_order_is_decided_in_this_method": true, "net_moment_μB_per_formula_unit": 0.0, "site_moments_μB": {"Sc1": [0.37, -0.37], "Sc2": [0.04, -0.04], "Sc3": [0.47, -0.47], "Sc4": [0.16, -0.16], "Sc5": [0.16, -0.16], "Sc6": [0.15, -0.15], "In2": [0.05, -0.05]}, "with_spin_orbit": {"sizes_of_spin_moments_μB": {"Sc": {"from": 0.04, "to": 0.47}}}, "without_it_on_the_same_k_points": {"sizes_of_spin_moments_μB": {"Sc": {"from": 0.04, "to": 0.46}}}, "list_of_orders": [{"order": "the ground state's order (spins opposed in none of the Sc1–Sc1 pairs at 3.27 Å, none of the Sc3–Sc3 pairs at 4.63 Å and all of the Sc3–Sc4 pairs at 7.90 Å)", "energy_meV_per_magnetic_atom": -4.1}, {"order": "parallel spins", "energy_meV_per_magnetic_atom": 0}, {"order": "spins opposed in all of the Sc1–Sc1 pairs at 3.27 Å, none of the Sc3–Sc3 pairs at 4.63 Å and all of the Sc3–Sc4 pairs at 7.90 Å", "energy_meV_per_magnetic_atom": 11.4}]}, "structure": {"cell": {"a": 8.567, "b": 4.96, "c": 10.981, "beta": 107.14}, "sites": [["Sc", "2e", 0.0389, 0.25, 0.4162], ["Sc", "2e", 0.2852, 0.25, 0.0063], ["Sc", "2e", 0.3604, 0.25, 0.3234], ["Sc", "2e", 0.4017, 0.25, 0.6137], ["Sc", "2e", 0.6529, 0.25, 0.1926], ["Sc", "2e", 0.8292, 0.25, 0.8318], ["Au", "2e", 0.5308, 0.25, 0.8665], ["In", "2e", 0.1236, 0.25, 0.7196], ["In", "2e", 0.7256, 0.25, 0.5322], ["In", "2e", 0.9752, 0.25, 0.1183]], "relaxed_in": "r²SCAN", "starting_structure": "a calculated one from the Alexandria database"}, "ground_state": {"method": "r²SCAN", "program": "dft", "energy_above_hull_meV_per_atom": 63}, "notes_on_the_results": {"notes": ["By their coarse meshes of k-points, the list's energies can be several meV off.", "Spins are parallel out to 7.96 Å, and opposed in all of the Sc1–Sc3 pairs at 8.21 Å and in all of the Sc3–Sc3 pairs at 8.30 Å. That leaves out the Sc atoms with smaller moments.", "This is the lowest state found from 22 collinear starts. The list's distances and energies, per magnetic atom, are from rougher runs with fewer k-points, on the structure relaxed from parallel spins. With the full k-points, and relaxed only where that promised a gain, this state lies 4.4 meV per magnetic atom below parallel spins. Relaxing this order promised next to no gain, so its structure is the one to which the parallel start relaxed. The list leaves out further states, from +15.2 up. The atoms that count as magnetic here are 1/3 of the Sc."]}}